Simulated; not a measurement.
{"formula": "Rb3WCl2F6", "space_group": "P-3m1", "property": "orbital make-up of the electronic states", "method": {"name": "r²SCAN+U (U = 3 eV on W), with Löwdin's projections of the states", "program": "our DFT code", "known_error": "In our tests on eleven compounds of Cr to Ni, VASP's U, which acts on other orbitals than our DFT code's, gave the d states 1 to 9 points more of the valence edge, in one made the lowest empty state another band's, and moved the d states' centre up by up to 0.4 eV and the anion's p down by up to 0.6 in the five where those were compared, while another choice of orbitals often changes a share by 10 to 60% of itself."}, "notes": ["Our DFT code projects the states on free atoms' orbitals, made orthogonal by Löwdin's method, and our own script averages over energy, so counts and shares are approximate.", "A shell's centre is the mean energy of the middle 80% of its filled states, over all its element's atoms, and its marks are the means around their 10% and 90% points. Its count includes its share of the bonds, so a formally empty shell has one too.", "What a shell has below the lowest energy that is counted, as in the 2s bands of N, O and F, is left out, so its count can be short.", "Energies are from the valence-band top, and states are counted down to −12 eV, or −17 for Rb 4p. A shell may have gaps between its marks, so its centre is a mean and needn't be a level. Weight in a distant band can pull a mark far out, and the centre too.", "The U lowers the filled states of the shell that it acts on and raises the empty ones, so these figures depend on its size.", "The shares of the highest filled and the lowest empty state are means over any states that are degenerate with them. Those within 0.3 eV can differ, since a flatter band nearby can outweigh that state.", "The rest of the states lies in shells that aren't named, such as most elements' outer s, or in no orbital, as between the atoms. Most metals' empty p shells aren't projected on, so their neighbours' counts and shares take in part of that weight.", "These states are calculated without spin–orbit coupling, which would split Rb 4p and W 5d.", "The remaining notes are on the crystal's structure and ground state.", "The gap in r²SCAN+U may be too narrow, but a U on Mo or W can also open a gap in a crystal that is really a metal.", "The magnetic orders were compared without spin–orbit coupling, which is strong on W, and can change which is lowest.", "r²SCAN+U can choose the wrong magnetic order, or give one to a crystal that really has none.", "A U can give moments to a compound with one d electron that really has none, as it does the metal SrVO₃, and VO₂, whose ions really pair."], "caution": "The crystal's structure or ground state is in some doubt; see the notes after the results.", "structure": {"cell": {"a": 8.333, "c": 4.442}, "sites": [["Rb", "3e", 0.5, 0, 0], ["W", "1b", 0, 0, 0.5], ["Cl", "2d", "1/3", "2/3", 0.4871], ["F", "6i", 0.1114, 0.8886, 0.73]], "relaxed_in": "r²SCAN+U (U = 3 eV on W)", "starting_structure": "a calculated one from the Alexandria database"}, "values": {"filled_shells": {"Rb 4p": {"electrons_per_atom": 6.0, "centre_eV": -9.5, "lower_mark_eV": -9.7, "upper_mark_eV": -9.4}, "W 5d": {"electrons_per_atom": 2.9, "centre_eV": -5.78, "lower_mark_eV": -7.2, "upper_mark_eV": 0.0}, "Cl 3p": {"electrons_per_atom": 5.8, "centre_eV": -1.28, "lower_mark_eV": -1.6, "upper_mark_eV": -1.1}, "F 2p": {"electrons_per_atom": 5.5, "centre_eV": -5.01, "lower_mark_eV": -7.0, "upper_mark_eV": -3.9}}, "shares_within_0.3_eV_of_the_valence_band_top_percent": {"W 5d": 56, "F 2p": 40, "Cl 3p": 2, "the rest": 3}, "shares_within_0.3_eV_of_the_conduction_band_bottom_percent": {"W 5d": 72, "F 2p": 24, "the rest": 4}, "shares_of_the_highest_filled_state_percent": {"W 5d": 55, "F 2p": 40, "Cl 3p": 2, "the rest": 3}, "shares_of_the_lowest_empty_state_percent": {"W 5d": 72, "F 2p": 24, "the rest": 5}}, "ground_state": {"method": "r²SCAN+U", "program": "our DFT code", "energy_above_hull_meV_per_atom": 26, "magnetic_order": "antiferromagnetic"}, "notes_on_the_results": {"notes": ["The highest energy at which Rb 4p holds most of the states is −9.34 eV, and the next band begins 2.00 eV above that.", "The remaining notes are on the crystal's structure and ground state.", "The crystal's relaxation began in space group C2/m with 12 atoms in the primitive cell, and ended within 0.03 Å of the higher symmetry of space group P-3m1.", "The electrons with a U may settle in several states, and this is the lowest that a search found in this cell."]}, "run_times": {"this_property": ["Our DFT code, r²SCAN+U single point with density of states (24 atoms, 4×4×4 k-mesh, 8×8×8 k-mesh for the density of states, spin-polarised): 3.1 min on 16 vCPUs (Intel Xeon)."]}}